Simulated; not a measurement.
{"material": "amorphous Ti₆₀Ta₄₀ oxide", "family": "optical oxide films and glasses", "design": {"base": "Ta", "second": "Ti", "second_percent": 60, "third": null, "third_percent": 0, "fourth": null, "fourth_percent": 0}, "nominal_atomic_percent": {"O": 68.75, "Ta": 12.5, "Ti": 18.75}, "method": "One cell of this glass, which learned potentials quenched from the melt and DFT then relaxed. One cell's values scatter about the glass's. Springs kept the hot anions from pairing. So fast a quench leaves more disorder than a real glass has, and the composition may really crystallise or unmix. VASP then calculated the cells in r²SCAN+rVV10 at one k-point, without spin. A learned potential proposes how the ions follow a strain or a field, and directions in which it slides are pinned. That can leave one cell's modulus a fifth too high. The moduli are Voigt's averages, an upper bound. Neighbours are counted within 1.32 times the cation's usual distance to its three nearest anions, and their means are over the cations. The mean bond length averages each kind of bond's median. The formation energy is from the elements' crystals and molecules, with no correction. The electrons' responses are plain r²SCAN's. The spectrum is of independent electrons on a finer mesh, with the empty bands raised by HSE06's shift. Tauc's line is fitted where α is 30,000 to 200,000 per cm, and no gap is given where it ends well below the cells' lowest transitions. The index is at 633 nm, from ε∞ in a finite field, with that spectrum's dispersion.", "check_against_measurements": {"summary": "Against measurements on dense films and bulk glasses of oxides and oxynitrides, this method's mean error, and its root-mean-square error in a change, were: density 1% low and 5% (45 cases); Young's modulus 18% low and 21% (29 cases); index 1% high and 3% (34 cases); dielectric constant κ 3% low and 37% (76 cases); Tauc gap 13% low and 23% (31 cases, and 1 with no value). Over amorphous materials of all sorts, they were 1% high and 2% for 50 bond lengths, and 1% high and 13% for 53 coordination numbers. No formation energy or thermal conductivity was compared.", "properties": {"density": {"bar": "met", "least_change_taken_as_resolved": "12%"}, "Young's modulus": {"bar": "missed, with an error in a change of 21% (23% among films), against a bar of 11% and 64% for predicting no change", "least_change_taken_as_resolved": "26%"}, "refractive index": {"bar": "missed, with an error in a change of 4.1% among films, against a bar of 3.5% and 19% for predicting no change", "least_change_taken_as_resolved": "7%"}, "dielectric constant κ": {"bar": "missed, with an error in a change of 37% (45% among films), against a bar of 15% and 90% for predicting no change", "least_change_taken_as_resolved": "57%"}, "Tauc gap": {"bar": "missed, with an error in a change of 23%, against a bar of 9% and 39% for predicting no change", "least_change_taken_as_resolved": "26%"}, "mean bond length": {"bar": "missed, with an error in a change of 2.7% among films, against a bar of 2% and 22% for predicting no change", "least_change_taken_as_resolved": "4%"}, "mean coordination number": {"bar": "missed, with an error in a change of 13% (15% among films), against a bar of 10% and 69% for predicting no change", "least_change_taken_as_resolved": "17%"}}}, "atoms_in_the_cell": {"O": 66, "Ta": 12, "Ti": 18}, "density_g_per_cm3": 5.431, "youngs_modulus_gpa": 104.039, "mean_coordination": 5.4, "mean_bond_length_angstrom": 1.916, "formation_energy_ev_per_atom": -3.149, "bulk_modulus_gpa": 95.292, "shear_modulus_gpa": 39.468, "failures": [], "structure_from_the_learned_potential": {"cubic_cell_side_angstrom": 10.812, "positions_angstrom": {"O": [[6.255, 8.426, 1.473], [8.969, 3.071, 1.7], [2.109, 2.58, 3.195], [7.935, 4.734, 3.457], [10.549, 9.829, 8.558], [4.733, 6.037, 1.039], [10.012, 9.991, 4.88], [0.041, 7.372, 9.87], [0.222, 9.266, 2.446], [2.49, 8.886, 5.869], [7.829, 9.786, 9.075], [10.278, 0.769, 1.385], [5.088, 5.669, 9.211], [8.46, 6.338, 1.139], [6.901, 4.411, 0.476], [9.727, 3.127, 7.706], [8.163, 6.976, 9.293], [10.49, 6.615, 4.63], [8.155, 1.605, 10.294], [1.499, 3.863, 8.815], [4.362, 3.362, 2.099], [5.226, 4.469, 4.331], [8.413, 7.462, 3.337], [4.103, 3.248, 7.727], [1.165, 9.859, 0.087], [10.516, 4.445, 3.466], [10.638, 1.679, 3.937], [6.25, 3.762, 6.606], [3.384, 9.567, 2.067], [8.348, 1.269, 3.531], [4.429, 8.464, 10.405], [2.075, 7.482, 3.563], [2.02, 0.012, 4.245], [4.635, 8.906, 4.326], [2.242, 7.324, 0.664], [9.304, 8.741, 0.356], [3.489, 2.475, 5.139], [8.609, 0.844, 6.99], [8.273, 9.883, 2.546], [1.136, 3.028, 6.166], [0.593, 0.664, 6.599], [7.535, 4.147, 8.719], [8.315, 3.225, 5.35], [5.075, 3.062, 9.96], [3.102, 4.395, 10.761], [2.386, 4.946, 2.46], [10.791, 1.476, 9.526], [6.399, 1.659, 7.903], [0.069, 6.617, 1.971], [8.318, 5.692, 6.279], [9.969, 4.802, 10.003], [5.741, 0.088, 2.392], [7.1, 9.727, 5.069], [2.443, 5.081, 4.893], [6.052, 1.482, 4.966], [6.302, 6.68, 5.171], [5.118, 8.573, 7.113], [9.296, 8.418, 7.021], [0.132, 6.018, 7.415], [5.518, 0.133, 10.468], [2.53, 9.645, 8.637], [4.143, 0.389, 6.778], [2.241, 1.472, 8.539], [2.422, 6.402, 9.01], [0.54, 3.239, 0.794], [2.848, 1.865, 0.181]], "Ta": [[2.27, 3.25, 1.357], [6.942, 4.893, 5.093], [1.484, 1.736, 4.846], [0.585, 8.142, 0.819], [9.871, 10.343, 6.713], [8.23, 5.309, 10.203], [2.813, 9.107, 3.936], [6.973, 0.588, 9.385], [3.753, 6.741, 10.389], [9.915, 10.665, 3.052], [4.898, 2.006, 6.342], [4.966, 9.728, 1.084]], "Ti": [[3.554, 4.008, 3.866], [3.124, 2.862, 9.399], [8.129, 2.756, 7.092], [9.232, 8.478, 9.312], [1.203, 10.732, 9.365], [8.018, 8.171, 1.719], [9.188, 3.11, 3.449], [9.358, 5.986, 2.843], [5.654, 4.126, 8.531], [1.288, 5.8, 3.722], [5.934, 8.413, 5.498], [9.911, 2.108, 0.32], [0.762, 5.693, 9.014], [3.518, 9.488, 7.189], [9.737, 6.743, 6.26], [5.11, 4.27, 0.71], [0.645, 2.496, 7.874], [6.875, 0.264, 3.816]]}}, "structure_relaxed_by_dft": {"cubic_cell_side_angstrom": 10.773, "positions_angstrom": {"O": [[6.266, 8.442, 1.415], [8.905, 3.059, 1.667], [2.076, 2.542, 3.177], [7.885, 4.701, 3.416], [10.577, 9.784, 8.543], [4.734, 5.983, 1.068], [9.89, 10.002, 4.933], [0.082, 7.333, 9.863], [0.301, 9.244, 2.518], [2.474, 8.837, 5.829], [7.874, 9.649, 9.092], [10.178, 0.731, 1.371], [5.087, 5.676, 9.173], [8.438, 6.293, 1.131], [6.877, 4.344, 0.482], [9.661, 3.122, 7.691], [8.165, 6.899, 9.244], [10.504, 6.604, 4.625], [8.133, 1.612, 10.175], [1.48, 3.837, 8.811], [4.325, 3.267, 2.08], [5.192, 4.423, 4.273], [8.396, 7.414, 3.339], [4.05, 3.278, 7.668], [1.213, 9.826, 0.128], [10.457, 4.421, 3.459], [10.569, 1.688, 3.906], [6.196, 3.81, 6.561], [3.415, 9.592, 2.039], [8.295, 1.271, 3.517], [4.418, 8.43, 10.36], [2.178, 7.435, 3.518], [1.944, 0.018, 4.253], [4.646, 9.029, 4.321], [2.251, 7.284, 0.682], [9.329, 8.678, 0.404], [3.413, 2.46, 5.131], [8.463, 0.789, 7.266], [8.262, 9.834, 2.588], [1.075, 3.083, 6.144], [0.492, 0.725, 6.572], [7.494, 4.128, 8.673], [8.265, 3.193, 5.338], [5.031, 3.059, 9.907], [3.084, 4.36, 10.73], [2.365, 4.891, 2.438], [0.004, 1.471, 9.502], [6.295, 1.726, 7.831], [0.099, 6.587, 2.0], [8.283, 5.683, 6.228], [9.943, 4.725, 9.998], [5.775, 0.14, 2.3], [7.103, 9.726, 5.11], [2.432, 5.06, 4.872], [5.99, 1.494, 4.898], [6.25, 6.686, 5.079], [5.139, 8.555, 7.108], [9.295, 8.361, 7.054], [0.118, 5.962, 7.414], [5.589, 0.119, 10.29], [2.554, 9.645, 8.612], [4.129, 0.375, 6.725], [2.233, 1.48, 8.415], [2.43, 6.364, 8.979], [0.522, 3.203, 0.807], [2.793, 1.791, 0.122]], "Ta": [[2.259, 3.174, 1.339], [6.889, 4.906, 5.042], [1.447, 1.756, 4.862], [0.597, 8.136, 0.861], [9.782, 10.305, 6.782], [8.21, 5.252, 10.189], [2.809, 9.117, 3.881], [7.056, 0.556, 9.19], [3.747, 6.702, 10.382], [9.903, 10.639, 3.087], [4.868, 2.006, 6.307], [4.985, 9.753, 0.994]], "Ti": [[3.505, 3.977, 3.844], [3.1, 2.852, 9.327], [8.046, 2.806, 7.098], [9.247, 8.381, 9.263], [1.249, 10.732, 9.377], [8.016, 8.163, 1.719], [9.122, 3.088, 3.436], [9.32, 5.943, 2.819], [5.608, 4.13, 8.486], [1.297, 5.807, 3.683], [5.916, 8.422, 5.482], [9.845, 2.102, 0.327], [0.773, 5.667, 9.017], [3.511, 9.432, 7.147], [9.727, 6.704, 6.236], [5.094, 4.211, 0.731], [0.613, 2.496, 7.839], [6.831, 0.257, 3.789]]}}, "run_times": ["melt and quench on the learned potential PET-MAD-S 1.6, 6 runs (96 to 99 atoms): 8,002 to 9,063 s each on 4 vCPUs (AMD EPYC).", "r²SCAN+rVV10 relaxation in VASP, 6 runs (96 to 99 atoms): 387 to 942 s each on 16 vCPUs (AMD EPYC, Intel Xeon).", "r²SCAN response to a field in VASP, 4 runs (96 to 99 atoms): 867 to 3,500 s each on 16 vCPUs (AMD EPYC, Intel Xeon).", "r²SCAN+rVV10 force constants in VASP, 4 runs (96 to 99 atoms): 612 to 1,098 s each on 16 vCPUs (AMD EPYC).", "r²SCAN+rVV10 elastic constants in VASP, 6 runs (96 to 99 atoms): 899 to 1,502 s each on 16 vCPUs (AMD EPYC, Intel Xeon).", "HSE06 levels in VASP, 4 runs (96 to 99 atoms): 180 to 254 s each on 16 vCPUs (AMD EPYC, Intel Xeon).", "r²SCAN optical spectrum in VASP, 4 runs (96 to 99 atoms): 537 to 1,248 s each on 16 vCPUs (AMD EPYC, Intel Xeon)."]}